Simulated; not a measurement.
{"series": "Loss of SMe2 from Cu(SMe2)Z as a neutral molecule, in the gas", "what_changes": "the ligand Z, which stays", "about": "These values are gathered from the members' own records, and the series may have further members that aren't given here. A pair of members is compared in the methods that have both. The methods disagree on it if two put it in opposite orders, each by more than any stated margin, and it's otherwise too close to tell if one is within that margin. Signs are counted likewise. A percentage is null where the mean size is within the margin. Agreement between methods doesn't show that they're right.", "quantities": [{"quantity": "the reaction's enthalpy at 298 K, in kJ/mol", "methods_and_checks": ["Single points, in Gaussian bases, on PBE0-D3(BJ) structures, with shared vibrational and spin–orbit terms. CCSD(T) is in a triple-zeta basis, with MP2's correction to quadruple zeta. A member may never have been made. The check that follows covers only the members that are marked as within it. On 25 measured binding enthalpies of neutral ligands (mostly CO on transition metals, and amines and ethers on group 13), ωB97M-V is off by a mean of 13 kJ/mol (12%), and misses the marks that were set beforehand."], "members": [{"member": "CuCp(SMe2) (Z = Cp)", "note": "It's within the check.", "ωB97M-V": 150.7, "PBE0-D3(BJ)": 164.2, "r²SCAN-D4": 193.3, "ωB97M(2)": 181.9, "CCSD(T)": 173.3}, {"member": "CuCl(SMe2) (Z = Cl)", "note": "It's within the check.", "ωB97M-V": 161.9, "PBE0-D3(BJ)": 173.0, "r²SCAN-D4": 197.9, "ωB97M(2)": 190.3, "CCSD(T)": 183.3}, {"member": "Cu(acac)(SMe2) (Z = acac, acetylacetonato)", "note": "It's within the check.", "ωB97M-V": 120.0, "PBE0-D3(BJ)": 130.4, "r²SCAN-D4": 150.5, "ωB97M(2)": 137.3, "CCSD(T)": 125.8}, {"member": "Cu(hfac)(SMe2) (Z = hfac, hexafluoroacetylacetonato)", "note": "It's within the check.", "ωB97M-V": 138.4, "PBE0-D3(BJ)": 148.4, "r²SCAN-D4": 168.8, "ωB97M(2)": 156.5, "CCSD(T)": 144.6}, {"member": "Cu(nacnac)(SMe2) (Z = nacnac, N,N'-dimethyl-2,4-pentanediiminato)", "note": "It's within the check.", "ωB97M-V": 89.9, "PBE0-D3(BJ)": 97.9, "r²SCAN-D4": 111.3, "ωB97M(2)": 103.3, "CCSD(T)": 89.5}], "agreement": {"margin": 4.0, "all methods": {"on_each_member's_sign": {"agree": 5, "disagree": 0}, "on_each_pair's_order": {"agree": 10, "disagree": 0}}, "PBE0-D3(BJ) against ωB97M-V": {"on_each_member's_sign": {"agree": 5, "disagree": 0}, "on_each_pair's_order": {"agree": 10, "disagree": 0}, "mean_difference": 10.6, "mean_absolute_difference_as_percent_of_the_mean_size": 8.0, "mean_absolute_difference_in_changes_between_members_as_percent_of_their_mean_size": 6.9}, "r²SCAN-D4 against ωB97M-V": {"on_each_member's_sign": {"agree": 5, "disagree": 0}, "on_each_pair's_order": {"agree": 10, "disagree": 0}, "mean_difference": 32.2, "mean_absolute_difference_as_percent_of_the_mean_size": 24.3, "mean_absolute_difference_in_changes_between_members_as_percent_of_their_mean_size": 27.5}, "ωB97M(2) against ωB97M-V": {"on_each_member's_sign": {"agree": 5, "disagree": 0}, "on_each_pair's_order": {"agree": 10, "disagree": 0}, "mean_difference": 21.7, "mean_absolute_difference_as_percent_of_the_mean_size": 16.4, "mean_absolute_difference_in_changes_between_members_as_percent_of_their_mean_size": 26.7}, "CCSD(T) against ωB97M-V": {"on_each_member's_sign": {"agree": 5, "disagree": 0}, "on_each_pair's_order": {"agree": 10, "disagree": 0}, "mean_difference": 11.1, "mean_absolute_difference_as_percent_of_the_mean_size": 8.5, "mean_absolute_difference_in_changes_between_members_as_percent_of_their_mean_size": 35.3}}}, {"quantity": "the length of the bond that breaks, in Å", "methods_and_checks": ["Relaxed in PBE0-D3(BJ), in the DFT code. On 33 measured gas-phase bond lengths, PBE0-D3(BJ) is off by a mean of 0.009 Å (0.5%), and passes the marks that were set beforehand."], "members": [{"member": "CuCp(SMe2) (Z = Cp)", "PBE0-D3(BJ)": 2.123}, {"member": "CuCl(SMe2) (Z = Cl)", "PBE0-D3(BJ)": 2.14}, {"member": "Cu(acac)(SMe2) (Z = acac, acetylacetonato)", "PBE0-D3(BJ)": 2.12}, {"member": "Cu(hfac)(SMe2) (Z = hfac, hexafluoroacetylacetonato)", "PBE0-D3(BJ)": 2.129}, {"member": "Cu(nacnac)(SMe2) (Z = nacnac, N,N'-dimethyl-2,4-pentanediiminato)", "PBE0-D3(BJ)": 2.146}]}]}